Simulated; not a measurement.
{"title": "Al in place of Ga, by its depth in GaN(10-10)", "sort": "surface segregation", "process": "epitaxy on GaN from the vapour, or its doping, pretreatment or contamination", "equation": "Al (deep) + Ga (shallow) → Al (shallow) + Ga (deep)", "surface": "GaN(10-10): the unreconstructed m-plane. It is clean.", "series": [{"series": "surface segregation, as the dopant changes (its sublattice: cation sites; crystal: GaN; face: (10-10); cover: none)", "what_changes": "the dopant", "here": "Al"}, {"series": "surface segregation, as the face changes (dopant: Al; its sublattice: cation sites; crystal: GaN; cover: none)", "what_changes": "the face", "here": "(10-10)"}, {"series": "surface segregation, as the crystal changes (dopant: Al; its sublattice: cation sites; face: (10-10); cover: none)", "what_changes": "the crystal", "here": "GaN"}, {"series": "surface segregation, as the strain changes (dopant: Al; its sublattice: cation sites; crystal: GaN; face: (10-10); cover: none)", "what_changes": "the strain", "here": "none"}], "method": {"slab": "The slab has 10 atomic layers, and was built at the bulk's r²SCAN+rVV10 lattice constants. Its lowest two layers are held, as is the underside's ending of H. The top's reconstruction and cover were chosen, and weren't tested against others. The dopant was relaxed from the lattice's sites. No other form, such as an interstitial, was searched for. For this record DFT relaxed all but the 48 held atoms of the slab's 176 (AlGa₇₉N₈₀H₁₆), in a periodic cell of 12.71 by 10.35 Å at 90° (1.32 nm²) that is 25 Å high.", "dft": "Plane-wave PAW DFT in our DFT code, with a cutoff of 510 eV (around which the plane waves fade out), a 2×2 mesh of k-points shifted from Γ by 0.5 and 0.5 of a step, Gaussian smearing of 0.02 eV and a dipole correction. Structures were converged on r²SCAN+rVV10's own forces, to 0.03 eV/Å unless a doubt says otherwise, by our optimiser, in which a learned potential only chooses the next point. Each energy is then a single point with a search for lower electronic states, magnetic ones included. The values in HSE06-D3(BJ), rev-vdW-DF2, RPBE and ωB97M-V are such single points on r²SCAN+rVV10's structures, and not those methods' own minima or saddles. RPBE has no dispersion term, so can put a state that dispersion binds, as it does a large adsorbed molecule, far too high.", "search": "Each slab was relaxed by DFT from the built lattice, with no search for rebuilt forms, so a lower form may exist."}, "known_errors": ["This sort of step missed our check against measurements. Against 6 measured segregation enthalpies on Si(001) and Ge(001), r²SCAN+rVV10 was off by 0.29 eV on average (53% of their mean size), and too low in 4. On the same structures the error was 0.30 eV (53%) in HSE06-D3(BJ), 0.26 eV (47%) in rev-vdW-DF2, 0.28 eV (51%) in RPBE. Of 9 differences over 0.3 eV between those cases, r²SCAN+rVV10 had the right sign in 8, and was off by 0.39 eV (72%) on average. The references are all one laboratory's, from growth that may not have reached equilibrium, and no compound was checked.", "On our structures, mostly of non-metals, VASP's single points repeated 133 of r²SCAN+rVV10's barriers to 0.008 eV on average (1% of their mean size), and 159 reaction energies to 0.012 eV (1%). A finer k-mesh moved such values by under 0.01 eV on average (under 1%), and by 0.17 eV at most.", "Segregation energies can depend more on the k-mesh than that average, where the dopant gives a carrier. A dopant can also give its carrier to the surface's own states, and its energy then needn't have levelled off by the deep reference's layer.", "Energies are electronic ones, extrapolated to no smearing, with no zero-point, thermal or entropy terms and no spin–orbit coupling. They hold for this slab and coverage, and the slab's size wasn't varied for this case."], "values": [{"quantity": "segregation energy to the top atomic layer", "definition": "The neutral slab's energy with the Al atom there, less that with it in the sixth atomic layer, so it's negative where the shallower site is favoured. There is one Al atom to 132 Å² of the face, so neither state is the dilute bulk's.", "eV": {"r²SCAN+rVV10": 0.34, "HSE06-D3(BJ)": 0.37, "rev-vdW-DF2": 0.38, "RPBE": 0.42, "ωB97M-V": 0.32}, "agreement": "The slab's 4 methods with dispersion agree on the sign, and span 0.06 eV, or 18% of r²SCAN+rVV10's value. RPBE, without dispersion, has the same sign as r²SCAN+rVV10."}, {"quantity": "segregation energy to the second atomic layer", "definition": "As for the value before, at this site.", "eV": {"r²SCAN+rVV10": -0.1, "HSE06-D3(BJ)": -0.09, "rev-vdW-DF2": -0.08, "RPBE": -0.06, "ωB97M-V": -0.1}, "agreement": "The slab's 4 methods with dispersion agree on the sign, and span 0.02 eV. RPBE, without dispersion, has the same sign as r²SCAN+rVV10."}, {"quantity": "segregation energy to the third atomic layer", "definition": "As for the value before, at this site.", "eV": {"r²SCAN+rVV10": 0.05, "HSE06-D3(BJ)": 0.04, "rev-vdW-DF2": 0.05, "RPBE": 0.04, "ωB97M-V": 0.04}, "agreement": "The slab's 4 methods with dispersion agree on the sign, and span 0.01 eV. RPBE, without dispersion, has the same sign as r²SCAN+rVV10."}, {"quantity": "segregation energy to the fourth atomic layer", "definition": "As for the value before, at this site.", "eV": {"r²SCAN+rVV10": 0.0, "HSE06-D3(BJ)": 0.0, "rev-vdW-DF2": 0.01, "RPBE": 0.0, "ωB97M-V": 0.0}, "agreement": "The slab's 4 methods with dispersion span 0.01 eV."}], "states": {"about": "All of these are r²SCAN+rVV10's, unless a key names another method. An atom's number is its place in the cell, and a bonded neighbour is any atom within about 1.3 times the sum of the covalent radii, which at a saddle can be a mere contact. A slab's gap and edges are those of the whole thin slab at its k-points, surface states and underside included, so they aren't the material's own. Those points omit Γ, so they can overstate even the slab's gap, and serve only to compare states. The dipole is the whole cell's, and is positive where its positive end is on top.", "each": [{"state": "Al in the top atomic layer", "formula": "AlGa₇₉N₈₀H₁₆", "forms_relaxed_by_dft": 1, "bonded_neighbours_Å": {"Al2": "N6 1.76, N23 1.84, N22 1.84"}, "bader_charges_e": {"Al2": 2.43}, "gap_eV": {"r²SCAN+rVV10": 2.71, "HSE06-D3(BJ)": 3.54}, "band_edges_from_the_vacuum_eV": {"r²SCAN+rVV10": {"highest_filled": -5.94, "lowest_empty": -3.23}, "HSE06-D3(BJ)": {"highest_filled": -6.35, "lowest_empty": -2.81}}, "dipole_e_Å": 0.16, "positions_Å": "Al2 4.77 2.69 19.11; N6 4.77 4.44 19.35; N22 3.21 1.92 18.51; N23 6.32 1.92 18.51"}, {"state": "Al in the second atomic layer", "formula": "AlGa₇₉N₈₀H₁₆", "forms_relaxed_by_dft": 1, "bonded_neighbours_Å": {"Al18": "N14 1.83, N13 1.83, N22 1.90, N46 1.95"}, "bader_charges_e": {"Al18": 2.5}, "gap_eV": {"r²SCAN+rVV10": 2.72, "HSE06-D3(BJ)": 3.55}, "band_edges_from_the_vacuum_eV": {"r²SCAN+rVV10": {"highest_filled": -5.96, "lowest_empty": -3.24}, "HSE06-D3(BJ)": {"highest_filled": -6.36, "lowest_empty": -2.81}}, "dipole_e_Å": 0.15, "positions_Å": "N13 1.63 -0.64 19.32; N14 4.72 -0.64 19.32; Al18 3.18 -0.04 18.55; N22 3.18 1.86 18.49; N46 3.18 -0.63 16.69"}, {"state": "Al in the third atomic layer", "formula": "AlGa₇₉N₈₀H₁₆", "forms_relaxed_by_dft": 1, "bonded_neighbours_Å": {"Al34": "N54 1.88, N53 1.88, N38 1.89, N22 1.94"}, "bader_charges_e": {"Al34": 2.49}, "gap_eV": {"r²SCAN+rVV10": 2.72, "HSE06-D3(BJ)": 3.55}, "band_edges_from_the_vacuum_eV": {"r²SCAN+rVV10": {"highest_filled": -5.99, "lowest_empty": -3.27}, "HSE06-D3(BJ)": {"highest_filled": -6.39, "lowest_empty": -2.84}}, "dipole_e_Å": 0.13, "positions_Å": "N22 3.18 1.92 18.43; Al34 3.18 2.58 16.60; N38 3.18 4.47 16.65; N53 1.62 1.94 15.75; N54 4.73 1.94 15.75"}, {"state": "Al in the fourth atomic layer", "formula": "AlGa₇₉N₈₀H₁₆", "forms_relaxed_by_dft": 1, "bonded_neighbours_Å": {"Al50": "N47 1.88, N46 1.88, N78 1.90, N54 1.91"}, "bader_charges_e": {"Al50": 2.5}, "gap_eV": {"r²SCAN+rVV10": 2.72, "HSE06-D3(BJ)": 3.55}, "band_edges_from_the_vacuum_eV": {"r²SCAN+rVV10": {"highest_filled": -5.98, "lowest_empty": -3.27}, "HSE06-D3(BJ)": {"highest_filled": -6.38, "lowest_empty": -2.83}}, "dipole_e_Å": 0.13, "positions_Å": "N46 3.22 -0.64 16.62; N47 6.31 -0.64 16.62; Al50 4.77 -0.03 15.75; N54 4.77 1.87 15.73; N78 4.77 -0.64 13.95"}, {"state": "Al in the sixth atomic layer", "formula": "AlGa₇₉N₈₀H₁₆", "forms_relaxed_by_dft": 1, "bonded_neighbours_Å": {"Al82": "N110 1.89, N78 1.89, N77 1.89, N86 1.90"}, "bader_charges_e": {"Al82": 2.5}, "gap_eV": {"r²SCAN+rVV10": 2.71, "HSE06-D3(BJ)": 3.55}, "band_edges_from_the_vacuum_eV": {"r²SCAN+rVV10": {"highest_filled": -5.99, "lowest_empty": -3.27}, "HSE06-D3(BJ)": {"highest_filled": -6.39, "lowest_empty": -2.84}}, "dipole_e_Å": 0.13, "positions_Å": "N77 1.63 -0.64 13.88; N78 4.73 -0.64 13.88; Al82 3.18 -0.03 12.98; N86 3.18 1.88 12.97; N110 3.18 -0.64 11.20"}]}, "run_times": ["r²SCAN+rVV10 relaxation in our DFT code, with the learned potential PET-MAD choosing the steps, 5 runs (176 atoms): 152 to 210 s each on 16 vCPUs (AMD EPYC).", "r²SCAN+rVV10 single point in our DFT code, with a search for lower electronic states, 5 runs (176 atoms): 194 to 310 s each on 16 vCPUs (AMD EPYC).", "rev-vdW-DF2 single point in our DFT code, with a search for lower electronic states, 5 runs (176 atoms): 142 to 205 s each on 16 vCPUs (AMD EPYC).", "RPBE single point in our DFT code, with a search for lower electronic states, 5 runs (176 atoms): 158 to 194 s each on 16 vCPUs (AMD EPYC).", "HSE06-D3(BJ) single point in our DFT code, with a search for lower electronic states, 4 runs (176 atoms): 29 to 31 s each on one H200.", "ωB97M-V single point in our DFT code, with a search for lower electronic states, 5 runs (176 atoms): 84 to 86 s each on one H200.", "HSE06-D3(BJ) single point in our DFT code, with a search for lower electronic states (176 atoms): 31 s on one H100."]}